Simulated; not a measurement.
{"formula": "ScPdSn2", "space_group": "P4/mmm", "property": "Bader charges", "method": {"name": "r²SCAN, with Bader's analysis of the density", "program": "our DFT code", "known_error": "In our tests on over 100 crystals, our DFT code's and VASP's mean charges of an element differed by 0.01 e in the median, and by about 0.3 e at most, in perchlorates, where our DFT code's match a calculation with all the electrons."}, "notes": ["A Bader charge is not an oxidation state: in a salt it's usually smaller, and in an alloy it also counts how the atoms share the space.", "Our own script averages the atoms' charges, and gives any maximum of the density on a bond between two like atoms of a non-metal or metalloid to those atoms.", "Electrons between the atoms, as in an electride, count as an atom's unless the density has a maximum there.", "The values leave out spin–orbit coupling.", "The remaining notes are on the crystal's structure and ground state.", "r²SCAN puts grey tin, the reference for Sn, about 0.1 eV per atom too far below white tin, the metal (against the real difference in Mehl et al., arXiv:2010.07168). So a metal's formation energy can be about 0.1 eV too high for each Sn atom, as our fit to measured intermetallics also finds, with a wide scatter. That changes its energy above the hull only where elemental Sn is a competing phase."], "structure": {"cell": {"a": 4.427, "c": 4.118}, "sites": [["Sc", "1a", 0, 0, 0], ["Pd", "1c", 0.5, 0.5, 0], ["Sn", "2e", 0, 0.5, 0.5]], "relaxed_in": "r²SCAN", "starting_structure": "a calculated one from the Alexandria database"}, "values": {"mean_charges_e": {"Sc": 1.46, "Pd": -0.8, "Sn": -0.33}, "mean_basin_volumes_Å3": {"Sc": 11.7, "Pd": 21.5, "Sn": 23.7}}, "ground_state": {"method": "r²SCAN", "program": "our DFT code", "energy_above_hull_meV_per_atom": 121, "magnetic_order": "none"}, "run_times": {"this_property": ["Our DFT code, r²SCAN single point with Bader charges (4 atoms, 2,560 k-points): 26 s on 4 vCPUs (Intel Xeon)."]}}